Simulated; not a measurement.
{"molecule": "HfH", "what": "The cross section and rate for the ionisation of hafnium monohydride by electrons, with its polarisability, in the gas", "formula": "HHf", "about": "Each species is calculated as one molecule in vacuum, in its lowest form found. Molecules are chosen to fill series, and some have never been made.", "series": ["The ions of MH, in the gas", "The ions of HfX, in the gas", "The ions of HfCpₙH, in the gas", "The ions of HfHₙ, in the gas", "The ions of HfHFₙ, in the gas", "The ions of HfHClₙ, in the gas", "The ions of HfH(NMe2)ₙ, in the gas"], "method": {"structure": "The lowest form found of the neutral, a doublet, from starts that the learned potential OrbMol-v2 proposed. It was relaxed in ωB97X-D3(BJ), in PySCF.", "cross_section": "The binary-encounter-Bethe (BEB) model of Kim and Rudd (Phys. Rev. A 50, 3954), a formula with no fitted constant, on the binding and kinetic energies of Hartree–Fock orbitals from PySCF 2.15.1. Those are in def2-TZVP. The level with the largest share (80%) of the orbital that ωB97X-D3(BJ)'s ion lacks is moved to ωB97M-V's vertical ionisation energy, as is any that lies above that, and the others keep Hartree–Fock's energies, which are often too deep. The rates depend strongly on those levels, so they're rougher than the peak. It's the total over all the ions that a collision gives, but leaves out excitation followed by autoionisation. Orbitals of like energies are listed together. Atoms beyond Ne have that basis uncontracted, and SBKJC core potentials, after Huo and Kim (Chem. Phys. Lett. 319, 576). Ionisation from those cores is left out.", "on_G₀W₀'s_levels": "The same sum, on ωB97X-D3(BJ)'s orbitals in that basis, with their binding energies from PySCF's G₀W₀ (density-fitted, by analytic continuation), and with no level moved. Each estimates a band of the photoelectron spectrum, without spin–orbit coupling, though beyond about 20 eV a real band often breaks up into satellites. Levels that DFT puts deeper than 40 eV only keep DFT's energies, and are marked so. A level's make-up is Löwdin's, in the free atoms' orbitals. Each spin has levels of its own, which only roughly stand for the ion's multiplets.", "dipole_and_polarisability": "ωB97M-V without its VV10 term, in PySCF, with all electrons in x2c-TZVPPall and diffuse functions. The polarisability is the electronic part alone, from the dipole in small static fields."}, "checks_against_measurements": ["On 1 measured peak cross section of a transition metal's compound, BEB on Hartree–Fock's levels is off by 0.30 Å² (2.0%), but that is too few to judge. BEB on G₀W₀'s levels is off by 9.7%.", "The rates, and the cross sections away from the peak, aren't checked.", "On 23 measured first photoelectron bands of transition metals' compounds (mostly closed shells), G₀W₀ is off by a mean of 0.25 eV (2.6%) and at most 0.7 eV, which passes the limit of 5% that was set beforehand. Their deeper levels aren't checked.", "On 16 measured polarisabilities (of hydrides, halides, three metallocenes and OsO4), ωB97M-V is off by a mean of 0.31 Å³ (3.6%), which passes the limit of 6% that was set beforehand, as do its trends. It had no case like this one, so this counts as unchecked."], "doubts": ["Some of these results are doubtful; see the notes after them."], "vertical_ionisation_energy_eV": {"ωB97M-V": 6.85, "PBE0-D3(BJ)": 6.8, "r²SCAN-D4": 6.84, "B2GP-PLYP-D3(BJ)": 6.81, "CCSD(T)": 6.91}, "Hartree–Fock_orbitals_[binding_eV,kinetic_eV,electrons]": [[6.1, 9.2, 1, "moved to the ionisation energy"], [7.5, 17.5, 1], [8.2, 34.7, 1, "moved to the ionisation energy"], [11.4, 16.4, 1], [11.8, 15.4, 1], [44.0, 44.1, 3], [45.6, 43.3, 3], [81.6, 33.1, 2]], "BEB_cross_section_Å²": {"8 eV": 0.629, "10 eV": 1.89, "12 eV": 2.97, "15 eV": 4.45, "20 eV": 6.02, "30 eV": 7.29, "50 eV": 7.47, "70 eV": 7.08, "100 eV": 6.34, "200 eV": 4.56, "500 eV": 2.51, "1000 eV": 1.49}, "its_peak": {"eV": 40, "Å²": 7.54}, "BEB_rate_coefficient_for_Maxwellian_electrons_m³_per_s": {"kT = 2 eV": {"value": 1.9e-15, "with_the_methods'_highest_and_lowest_ionisation_energies": [1.8e-15, 1.9e-15]}, "kT = 3 eV": {"value": 8.2e-15, "with_the_methods'_highest_and_lowest_ionisation_energies": [8e-15, 8.3e-15]}, "kT = 5 eV": {"value": 3e-14, "with_the_methods'_highest_and_lowest_ionisation_energies": [2.9e-14, 3e-14]}, "kT = 10 eV": {"value": 9.2e-14, "with_the_methods'_highest_and_lowest_ionisation_energies": [9.1e-14, 9.3e-14]}}, "on_G₀W₀'s_levels": {"G₀W₀_levels_[binding_eV,kinetic_eV,electrons,make-up]": [[6.6, 13.3, 1, "72% Hf 6s"], [6.6, 33.8, 1, "95% Hf 5d"], [7.3, 16.1, 1, "68% Hf 6s, 24% Hf 5d"], [11.1, 16.3, 2, "60% H 1s, 21% Hf 6s"], [40.7, 43.9, 3, "100% Hf 5p", "DFT's"], [41.4, 43.5, 3, "100% Hf 5p", "DFT's"], [73.4, 33.7, 2, "100% Hf 5s", "DFT's"]], "BEB_cross_section_Å²": {"8 eV": 0.777, "10 eV": 2.06, "12 eV": 3.21, "15 eV": 4.73, "20 eV": 6.33, "30 eV": 7.62, "50 eV": 7.85, "70 eV": 7.44, "100 eV": 6.68, "200 eV": 4.81, "500 eV": 2.65, "1000 eV": 1.57}, "its_peak": {"eV": 44, "Å²": 7.89}, "BEB_rate_coefficient_for_Maxwellian_electrons_m³_per_s": {"kT = 2 eV": 2.1e-15, "kT = 3 eV": 8.9e-15, "kT = 5 eV": 3.2e-14, "kT = 10 eV": 9.7e-14}, "agreement": "Its first level, at 6.62 eV, is 1% below ωB97M-V's vertical ionisation energy without its spin–orbit shift. Its peak is 5% above that on Hartree–Fock's levels, and its rate at kT = 3 eV is 9% above theirs."}, "in_ωB97M-V": {"dipole_moment_D": 1.37, "mean_polarisability_Å³": 13.2}, "atoms_in_ωB97X-D3(BJ)_Å": "Hf 0.000 0.000 0.000; H -0.010 0.659 1.722", "notes_on_the_results": {"doubts": ["The spin–orbit shift, which is only rough for a transition metal's ions, is 0.14 eV for the vertical ionisation energy.", "In ωB97M-V, HfH⁺ at the neutral's structure is a mixture of spins (⟨S²⟩ is 0.53, against 0.00 for a pure singlet), and no energy is corrected for that."]}, "run_times": ["ωB97X-D3(BJ) relaxations of a neutral species, with its vibrations, and its single points in four functionals and with spin–orbit coupling, and its ions at that structure, its Hartree–Fock orbitals and its dipole in small fields, in PySCF (2 atoms): 302 s on 4 vCPUs (AMD EPYC).", "ωB97X-D3(BJ) single points of a neutral and its cation, with the neutral's Hartree–Fock orbitals and G0W0 levels, in PySCF (2 atoms): 11 s on 4 vCPUs (AMD EPYC)."]}